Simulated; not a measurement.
{"formula": "BiTaO4", "space_group": "I4_1/a", "property": "electric field gradients and quadrupole couplings", "method": {"name": "r²SCAN", "program": "dft", "known_error": "In our tests on 74 crystals, 83 quadrupole couplings of various elements lay typically 10% from the measured ones, and within 25% four times in five, though small ones can be far off."}, "notes": ["The gradients are for atoms at rest. Vzz is the tensor's principal value of largest size. A coupling is the size of eQVzz/h, for the isotope's tabulated quadrupole moment Q (Stone, IAEA, INDC(NDS)-0833, 2021, and for Bi arXiv:2503.19488). The gradients are calculated with harder PAW data than usual, which can change the gradients at elements other than Bi by about a tenth.", "Spin–orbit coupling is left out, which can move the gradients at and beside Bi and Ta. In our tests it moved some heavy elements' by next to nothing, and Bi's in Bi₂Se₃ by over half.", "The remaining notes are on the crystal's structure and ground state.", "With spin–orbit coupling a gap in r²SCAN is usually too narrow, so it needn't be nearer the real one than the gap without."], "caution": "The crystal's structure or ground state is in some doubt; see the notes after the results.", "values": {"sites": {"Bi": {"Vzz_1e21_V_per_m2": -0.32, "asymmetry": 0.0, "Vzz_axis": "along c", "isotope": "209Bi", "quadrupole_coupling_size_MHz": 3.26, "highest_NQR_line_MHz": 0.543}, "Ta": {"Vzz_1e21_V_per_m2": 17.6, "asymmetry": 0.0, "isotope": "181Ta", "quadrupole_coupling_size_MHz": 1349, "highest_NQR_line_MHz": 289}, "O": {"Vzz_1e21_V_per_m2": -2.53, "asymmetry": 0.27, "isotope": "17O", "quadrupole_coupling_size_MHz": 1.57, "highest_NQR_line_MHz": 0.463}}}, "structure": {"origin_choice": 2, "cell": {"a": 5.324, "c": 11.322}, "sites": [["Bi", "4a", 0, 0.25, 0.125], ["Ta", "4b", 0, 0.25, 0.625], ["O", "16f", 0.1718, 0.0073, 0.7137]], "relaxed_in": "r²SCAN", "starting_structure": "a calculated one from the Alexandria database"}, "ground_state": {"method": "r²SCAN", "program": "dft", "energy_above_hull_meV_per_atom": 66, "magnetic_order": "none"}, "notes_on_the_results": {"notes": ["By Löwdin's projections, Bi's p orbital along the axis of Vzz holds 0.49 electrons, and the two across it 0.49 each on average. These counts move charge from anions to cations, so they compare only between sites with like neighbours, and to about 0.03 electron. In our tests an imbalance of under 0.2 electron followed the gradient poorly.", "The remaining notes are on the crystal's structure and ground state.", "The crystal lies 66 meV per atom above another structure of this formula, a measured one (COD 1532721) in space group Pnna.", "Without spin–orbit coupling, a wide gap in r²SCAN of an oxide of Bi is typically within about 10% of the measured edge of absorption."]}, "run_times": {"this_property": ["r²SCAN single point with electric field gradients (12 atoms, 245 k-points, 800 eV cutoff): 28 s on 4 vCPUs (AMD EPYC).", "r²SCAN single point (12 atoms, 245 k-points): 10 s on 4 vCPUs (AMD EPYC).", "Together these used 2.5 vCPU-minutes."]}}